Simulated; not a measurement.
{"formula": "YZrF7", "space_group": "P2_1", "property": "orbital make-up of the electronic states", "method": {"name": "r²SCAN, with Löwdin's projections of the states", "program": "our DFT code", "known_error": "In our tests on 61 crystals, our DFT code and VASP agreed within 0.05 eV on a centre and 1 point on a share nine times in ten, but another choice of orbitals often changes a share by 10 to 60% of itself, and typically moves a centre by 0.1 eV, or by 0.3 for an early metal's d and 0.7 for a metal's p."}, "notes": ["Our DFT code projects the states on free atoms' orbitals, made orthogonal by Löwdin's method, and our own script averages over energy, so counts and shares are approximate.", "A shell's centre is the mean energy of the middle 80% of its filled states, over all its element's atoms, and its marks are the means around their 10% and 90% points. Its count includes its share of the bonds, so a formally empty shell has one too.", "What a shell has below the lowest energy that is counted, as in the 2s bands of N, O and F, is left out, so its count can be short.", "Energies are from the valence-band top, and states are counted down to −12 eV. A shell may have gaps between its marks, so its centre is a mean and needn't be a level. Weight in a distant band can pull a mark far out, and the centre too.", "The shares of the highest filled and the lowest empty state are means over any states that are degenerate with them. Those within 0.3 eV can differ, since a flatter band nearby can outweigh that state.", "The rest of the states lies in shells that aren't named, such as most elements' outer s, or in no orbital, as between the atoms. Most metals' empty p shells aren't projected on, so their neighbours' counts and shares take in part of that weight.", "The d shell of Y is wide enough to take in part of the neighbours' states, so its weight in the filled states can be too high.", "The remaining notes are on the crystal's structure and ground state.", "The gap of a halide in r²SCAN is typically 25 to 35% too narrow, by our tests."], "values": {"filled_shells": {"Y 4d": {"electrons_per_atom": 0.9, "centre_eV": -2.38, "lower_mark_eV": -3.5, "upper_mark_eV": -1.2}, "Zr 4d": {"electrons_per_atom": 1.5, "centre_eV": -2.82, "lower_mark_eV": -3.6, "upper_mark_eV": -1.7}, "F 2p": {"electrons_per_atom": 5.6, "centre_eV": -1.65, "lower_mark_eV": -3.1, "upper_mark_eV": -0.5}}, "shares_within_0.3_eV_of_the_valence_band_top_percent": {"F 2p": 98, "Y 4d": 1, "Zr 4d": 1, "the rest": 1}, "shares_within_0.3_eV_of_the_conduction_band_bottom_percent": {"Zr 4d": 80, "F 2p": 13, "Y 4d": 4, "the rest": 3}, "shares_of_the_highest_filled_state_percent": {"F 2p": 99}, "shares_of_the_lowest_empty_state_percent": {"Zr 4d": 76, "Y 4d": 14, "F 2p": 8, "the rest": 2}}, "structure": {"cell": {"a": 6.038, "b": 5.767, "c": 8.218, "beta": 103.09}, "sites": [["Y", "2a", 0.1521, 0, 0.1869], ["Zr", "2a", 0.316, 0.9925, 0.7258], ["F", "2a", 0.0378, 0.2933, 0.0179], ["F", "2a", 0.0686, 0.2314, 0.7087], ["F", "2a", 0.1004, 0.721, 0.7095], ["F", "2a", 0.2657, -0.0017, 0.4759], ["F", "2a", 0.3626, 0.9909, 0.9755], ["F", "2a", 0.4375, 0.2535, 0.265], ["F", "2a", 0.4311, 0.7294, 0.2541]], "relaxed_in": "r²SCAN", "starting_structure": "a calculated one from the Materials Project"}, "ground_state": {"method": "r²SCAN", "program": "our DFT code", "energy_above_hull_meV_per_atom": 19, "magnetic_order": "none"}, "notes_on_the_results": {"notes": ["The remaining notes are on the crystal's structure and ground state.", "Another structure of this formula, one built by analogy in space group P2_1/c, lies 5 meV per atom below the crystal."]}, "run_times": {"this_property": ["Our DFT code, r²SCAN single point with density of states (18 atoms, 75 k-points, 700-point k-mesh for the density of states): 67 s on 16 vCPUs (AMD EPYC)."]}}